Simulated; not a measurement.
{"formula": "Ag5AuGa2", "space_group": "Immm", "property": "plasma frequency and Fermi velocity", "method": {"name": "r²SCAN", "program": "The DFT code and BoltzTraP2 26.3.1", "known_error": "In our tests on 28 metals, its plasma frequencies missed the measured ones by 13% in the median and were mostly too high, most of all in the magnets Fe and FeSn, at 1.7 and 2.6 times the measured."}, "notes": ["BoltzTraP2 interpolated the bands from 692 irreducible k-points. The sums over the Fermi surface are at 300 K, without spin–orbit coupling. The plasma frequency is Drude's, unscreened. All electrons are taken to have one mean free path λ, which isn't calculated. Correlations that make electrons heavier are left out."], "values": {"plasma_frequency_eV": 7.2, "rms_fermi_velocity_1e5_m_per_s": 11.2, "resistivity_times_mean_free_path_1e-16_ohm_m2": 11.2, "lowest_plasma_frequency_eV": 6.66, "highest_plasma_frequency_eV": 7.52, "resistivity_times_mean_free_path_along_best_axis_1e-16_ohm_m2": 10.5, "resistivity_times_mean_free_path_along_worst_axis_1e-16_ohm_m2": 11.9}, "structure": {"cell": {"a": 2.898, "b": 8.977, "c": 10.465}, "sites": [["Ag", "2a", 0, 0, 0], ["Ag", "8l", 0, 0.2685, 0.3676], ["Au", "2d", 0.5, 0, 0.5], ["Ga", "4i", 0, 0, 0.2628]], "relaxed_in": "r²SCAN", "starting_structure": "a calculated one from the Alexandria database"}, "ground_state": {"method": "r²SCAN", "program": "dft", "energy_above_hull_meV_per_atom": 79, "magnetic_order": "none"}, "notes_on_the_results": {"notes": ["The plasma frequency is 7.52 eV along c, 7.38 along b and 6.66 along a, with a root mean square of 7.20. On their own k-mesh, these sums have 0.27 states per eV and atom at the Fermi level.", "The resistivity times λ is 10.5 × 10⁻¹⁶ Ω m² along c, 11.3 along b and 11.9 along a, with a harmonic mean of 11.2."]}, "run_times": {"this_property": ["r²SCAN single point with band energies (8 atoms, 375 k-points, bands at 102 k-points): 21 s on 4 vCPUs (AMD EPYC).", "r²SCAN single point with band energies, 4 runs (8 atoms, 375 k-points): from 11 s (bands at 259 k-points) to 18 s (bands at 692 k-points) on 16 vCPUs (AMD EPYC), summing to 62 s.", "BoltzTraP2, band interpolation and Boltzmann transport, 3 runs (8 atoms): from 11 s (4 bands, 102 irreducible k-points) to 13 s (5 bands, 259 irreducible k-points) on 4 vCPUs (AMD EPYC), summing to 36 s.", "Together these used 20 vCPU-minutes."]}}